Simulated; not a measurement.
{"series": "S on N in cubic BN", "what_changes": "the dopant's concentration, and with it the shape of its ordered array", "about": "These values are gathered from the members' own records, and the series may have further members that aren't given here. A pair of members is compared in the methods that have both. The methods disagree on it if two put it in opposite orders, each by more than any stated margin, and it's otherwise too close to tell if one is within that margin. Signs are counted likewise. A percentage is null where the mean size is within the margin. Agreement between methods doesn't show that they're right.", "quantities": [{"quantity": "free electrons for each dopant, with holes negative", "methods_and_checks": ["Plane-wave PAW calculations in VASP 6.6.1 (our patched build) of ordered supercells with the undoped lattice, on r²SCAN's structures (with rVV10 in a layered host), with no spin–orbit coupling. Our own script unfolds their bands onto the host's."], "members": [{"member": "1.56% of the N sites (1.3×10²¹ cm⁻³)", "HSE06": 1.0, "r²SCAN": 1.0, "TASK": 1.0, "LAK": 1.0}, {"member": "3.12% of the N sites (2.7×10²¹ cm⁻³)", "HSE06": 1.0, "r²SCAN": 1.0, "TASK": 1.0, "LAK": 1.0}, {"member": "6.25% of the N sites (5.3×10²¹ cm⁻³)", "note": "In HSE06, r²SCAN, TASK and LAK its effect on the Fermi level is uncertain.", "HSE06": 1.0, "r²SCAN": 1.0, "TASK": 1.0, "LAK": 1.0}], "agreement": {"margin": 0.15, "all methods": {"on_each_member's_sign": {"agree": 3, "disagree": 0}, "on_each_pair's_order": {"agree": 0, "disagree": 0, "too_close_to_tell": 3}}, "r²SCAN against HSE06": {"on_each_member's_sign": {"agree": 3, "disagree": 0}, "on_each_pair's_order": {"agree": 0, "disagree": 0, "too_close_to_tell": 3}, "mean_difference": 0.0, "mean_absolute_difference_as_percent_of_the_mean_size": 0.0, "mean_absolute_difference_in_changes_between_members_as_percent_of_their_mean_size": null}, "TASK against HSE06": {"on_each_member's_sign": {"agree": 3, "disagree": 0}, "on_each_pair's_order": {"agree": 0, "disagree": 0, "too_close_to_tell": 3}, "mean_difference": 0.0, "mean_absolute_difference_as_percent_of_the_mean_size": 0.0, "mean_absolute_difference_in_changes_between_members_as_percent_of_their_mean_size": null}, "LAK against HSE06": {"on_each_member's_sign": {"agree": 3, "disagree": 0}, "on_each_pair's_order": {"agree": 0, "disagree": 0, "too_close_to_tell": 3}, "mean_difference": 0.0, "mean_absolute_difference_as_percent_of_the_mean_size": 0.0, "mean_absolute_difference_in_changes_between_members_as_percent_of_their_mean_size": null}}}, {"quantity": "the change in the gap between the host's band edges, at the undoped lattice, in eV", "methods_and_checks": ["Plane-wave PAW calculations in VASP 6.6.1 (our patched build) of ordered supercells with the undoped lattice, on r²SCAN's structures (with rVV10 in a layered host), with no spin–orbit coupling. Our own script unfolds their bands onto the host's. None of these functionals has the carriers' dynamical screening, which narrows a real doped crystal's gap, and only the hybrid has part of their exchange. The gap's narrowing by carriers missed our check: for Si in β-Ga₂O₃ and Zn in GaAs, HSE06 gave only about 12% of that inferred from measurements, and the meta-GGAs about 5%. For 11 isovalent dopants in tetrahedral hosts and In₂O₃, HSE06's change of gap, with the lattice free, always had the measured sign, and a median error of 0.02 eV, or 18% (15 to 34% in the meta-GGAs). It missed our check on the differences between one host's dopants. The array's shape matters. For 147 dopants in two shapes of cell, scaled to one concentration, r²SCAN's change of gap differed by a median of 0.012 eV (28% of it), and for one in ten by over 0.04 eV, or more than its own size. The edges are the host's own, at Γ and at X, and each is the mean of any states that the dopant splits, at one k-point of the cell. Its own states, a split-off one or another valley may lie further into the gap."], "members": [{"member": "1.56% of the N sites (1.3×10²¹ cm⁻³)", "HSE06": -0.199, "r²SCAN": -0.144, "TASK": -0.179, "LAK": -0.169}, {"member": "3.12% of the N sites (2.7×10²¹ cm⁻³)", "HSE06": -0.356, "r²SCAN": -0.258, "TASK": -0.322, "LAK": -0.303}, {"member": "6.25% of the N sites (5.3×10²¹ cm⁻³)", "note": "In HSE06, r²SCAN, TASK and LAK its effect on the Fermi level is uncertain.", "HSE06": -0.605, "r²SCAN": -0.469, "TASK": -0.588, "LAK": -0.554}], "agreement": {"margin": 0.01, "all methods": {"on_each_member's_sign": {"agree": 3, "disagree": 0}, "on_each_pair's_order": {"agree": 3, "disagree": 0}}, "r²SCAN against HSE06": {"on_each_member's_sign": {"agree": 3, "disagree": 0}, "on_each_pair's_order": {"agree": 3, "disagree": 0}, "mean_difference": 0.0963, "mean_absolute_difference_as_percent_of_the_mean_size": 24.9, "mean_absolute_difference_in_changes_between_members_as_percent_of_their_mean_size": 20.0}, "TASK against HSE06": {"on_each_member's_sign": {"agree": 3, "disagree": 0}, "on_each_pair's_order": {"agree": 3, "disagree": 0}, "mean_difference": 0.0237, "mean_absolute_difference_as_percent_of_the_mean_size": 6.1, "mean_absolute_difference_in_changes_between_members_as_percent_of_their_mean_size": 4.2}, "LAK against HSE06": {"on_each_member's_sign": {"agree": 3, "disagree": 0}, "on_each_pair's_order": {"agree": 3, "disagree": 0}, "mean_difference": 0.0447, "mean_absolute_difference_as_percent_of_the_mean_size": 11.6, "mean_absolute_difference_in_changes_between_members_as_percent_of_their_mean_size": 5.7}}}, {"quantity": "the change in the gap once the lattice is free, in eV", "methods_and_checks": ["Plane-wave PAW calculations in VASP 6.6.1 (our patched build) of ordered supercells with the undoped lattice, on r²SCAN's structures (with rVV10 in a layered host), with no spin–orbit coupling. Our own script unfolds their bands onto the host's. None of these functionals has the carriers' dynamical screening, which narrows a real doped crystal's gap, and only the hybrid has part of their exchange. The gap's narrowing by carriers missed our check: for Si in β-Ga₂O₃ and Zn in GaAs, HSE06 gave only about 12% of that inferred from measurements, and the meta-GGAs about 5%. For 11 isovalent dopants in tetrahedral hosts and In₂O₃, HSE06's change of gap, with the lattice free, always had the measured sign, and a median error of 0.02 eV, or 18% (15 to 34% in the meta-GGAs). It missed our check on the differences between one host's dopants. The array's shape matters. For 147 dopants in two shapes of cell, scaled to one concentration, r²SCAN's change of gap differed by a median of 0.012 eV (28% of it), and for one in ten by over 0.04 eV, or more than its own size. The edges are the host's own, at Γ and at X, and each is the mean of any states that the dopant splits, at one k-point of the cell. Its own states, a split-off one or another valley may lie further into the gap. To that is added the undoped host's change of gap, in r²SCAN, under the strain that would free the doped cell."], "members": [{"member": "1.56% of the N sites (1.3×10²¹ cm⁻³)", "HSE06": -0.216, "r²SCAN": -0.162, "TASK": -0.196, "LAK": -0.186}, {"member": "3.12% of the N sites (2.7×10²¹ cm⁻³)", "HSE06": -0.391, "r²SCAN": -0.292, "TASK": -0.356, "LAK": -0.338}, {"member": "6.25% of the N sites (5.3×10²¹ cm⁻³)", "note": "In HSE06, r²SCAN, TASK and LAK its effect on the Fermi level is uncertain.", "HSE06": -0.674, "r²SCAN": -0.539, "TASK": -0.658, "LAK": -0.623}], "agreement": {"margin": 0.01, "all methods": {"on_each_member's_sign": {"agree": 3, "disagree": 0}, "on_each_pair's_order": {"agree": 3, "disagree": 0}}, "r²SCAN against HSE06": {"on_each_member's_sign": {"agree": 3, "disagree": 0}, "on_each_pair's_order": {"agree": 3, "disagree": 0}, "mean_difference": 0.096, "mean_absolute_difference_as_percent_of_the_mean_size": 22.5, "mean_absolute_difference_in_changes_between_members_as_percent_of_their_mean_size": 17.7}, "TASK against HSE06": {"on_each_member's_sign": {"agree": 3, "disagree": 0}, "on_each_pair's_order": {"agree": 3, "disagree": 0}, "mean_difference": 0.0237, "mean_absolute_difference_as_percent_of_the_mean_size": 5.5, "mean_absolute_difference_in_changes_between_members_as_percent_of_their_mean_size": 4.1}, "LAK against HSE06": {"on_each_member's_sign": {"agree": 3, "disagree": 0}, "on_each_pair's_order": {"agree": 3, "disagree": 0}, "mean_difference": 0.0447, "mean_absolute_difference_as_percent_of_the_mean_size": 10.5, "mean_absolute_difference_in_changes_between_members_as_percent_of_their_mean_size": 5.0}}}, {"quantity": "the Fermi level's depth into the conduction band, in eV", "methods_and_checks": ["Plane-wave PAW calculations in VASP 6.6.1 (our patched build) of ordered supercells with the undoped lattice, on r²SCAN's structures (with rVV10 in a layered host), with no spin–orbit coupling. Our own script unfolds their bands onto the host's. The rise of the absorption edge, or of the Fermi level over the valence edge, missed our check: for 10 donors in oxides and GaN, HSE06's was always above the measured one, by a median of 0.24 eV, or 82%, and the meta-GGAs' by 0.23 to 0.29 eV. It had the right order in 39 of the 41 pairs of one lab's samples that differ by over 0.05 eV. Between two shapes of cell, for 120 donors and acceptors in r²SCAN, the dopant's effect on the Fermi level differed by a median of 0.006 eV (2% of its depth), and for one in ten by over 0.04 eV (9%). Its effect on the mass differed by under 4% of the mass for nine in ten."], "members": [{"member": "1.56% of the N sites (1.3×10²¹ cm⁻³)", "HSE06": 0.487, "r²SCAN": 0.46, "TASK": 0.488, "LAK": 0.442}, {"member": "3.12% of the N sites (2.7×10²¹ cm⁻³)", "HSE06": 0.755, "r²SCAN": 0.704, "TASK": 0.748, "LAK": 0.676}, {"member": "6.25% of the N sites (5.3×10²¹ cm⁻³)", "note": "In HSE06, r²SCAN, TASK and LAK its effect on the Fermi level is uncertain.", "HSE06": 1.1, "r²SCAN": 1.027, "TASK": 1.097, "LAK": 0.987}], "agreement": {"margin": 0.03, "all methods": {"on_each_member's_sign": {"agree": 3, "disagree": 0}, "on_each_pair's_order": {"agree": 3, "disagree": 0}}, "r²SCAN against HSE06": {"on_each_member's_sign": {"agree": 3, "disagree": 0}, "on_each_pair's_order": {"agree": 3, "disagree": 0}, "mean_difference": -0.0503, "mean_absolute_difference_as_percent_of_the_mean_size": 6.4, "mean_absolute_difference_in_changes_between_members_as_percent_of_their_mean_size": 7.5}, "TASK against HSE06": {"on_each_member's_sign": {"agree": 3, "disagree": 0}, "on_each_pair's_order": {"agree": 3, "disagree": 0}, "mean_difference": -0.003, "mean_absolute_difference_as_percent_of_the_mean_size": 0.5, "mean_absolute_difference_in_changes_between_members_as_percent_of_their_mean_size": 1.3}, "LAK against HSE06": {"on_each_member's_sign": {"agree": 3, "disagree": 0}, "on_each_pair's_order": {"agree": 3, "disagree": 0}, "mean_difference": -0.079, "mean_absolute_difference_as_percent_of_the_mean_size": 10.1, "mean_absolute_difference_in_changes_between_members_as_percent_of_their_mean_size": 11.1}}}, {"quantity": "the electrons' optical mass, in free electron masses", "methods_and_checks": ["Plane-wave PAW calculations in VASP 6.6.1 (our patched build) of ordered supercells with the undoped lattice, on r²SCAN's structures (with rVV10 in a layered host), with no spin–orbit coupling. Our own script unfolds their bands onto the host's. The masses missed our check against measured plasma energies: for 10 pairs of host and dopant, HSE06's median error was 32%, and the meta-GGAs' 19 to 34%. In HSE06, Mo in In₂O₃ got no mass, and counts as a miss. P in Ge was within 1%, Sn in In₂O₃ about 10% too light, C in GaAs 45% too heavy, and Nb in SrTiO₃ 65% too light. Two labs' masses for Al in ZnO themselves differ by a factor of 1.8. Between two shapes of cell, for 120 donors and acceptors in r²SCAN, the dopant's effect on the Fermi level differed by a median of 0.006 eV (2% of its depth), and for one in ten by over 0.04 eV (9%). Its effect on the mass differed by under 4% of the mass for nine in ten."], "members": [{"member": "1.56% of the N sites (1.3×10²¹ cm⁻³)", "HSE06": 0.409, "r²SCAN": 0.429, "TASK": 0.407, "LAK": 0.441}, {"member": "3.12% of the N sites (2.7×10²¹ cm⁻³)", "HSE06": 0.434, "r²SCAN": 0.461, "TASK": 0.438, "LAK": 0.475}, {"member": "6.25% of the N sites (5.3×10²¹ cm⁻³)", "note": "In HSE06, r²SCAN, TASK and LAK its effect on the Fermi level is uncertain.", "HSE06": 0.477, "r²SCAN": 0.512, "TASK": 0.483, "LAK": 0.522}], "agreement": {"margin": 0.04, "all methods": {"on_each_member's_sign": {"agree": 3, "disagree": 0}, "on_each_pair's_order": {"agree": 2, "disagree": 0, "too_close_to_tell": 1}}, "r²SCAN against HSE06": {"on_each_member's_sign": {"agree": 3, "disagree": 0}, "on_each_pair's_order": {"agree": 2, "disagree": 0, "too_close_to_tell": 1}, "mean_difference": 0.0273, "mean_absolute_difference_as_percent_of_the_mean_size": 6.2, "mean_absolute_difference_in_changes_between_members_as_percent_of_their_mean_size": 22.1}, "TASK against HSE06": {"on_each_member's_sign": {"agree": 3, "disagree": 0}, "on_each_pair's_order": {"agree": 2, "disagree": 0, "too_close_to_tell": 1}, "mean_difference": 0.00267, "mean_absolute_difference_as_percent_of_the_mean_size": 0.9, "mean_absolute_difference_in_changes_between_members_as_percent_of_their_mean_size": 11.8}, "LAK against HSE06": {"on_each_member's_sign": {"agree": 3, "disagree": 0}, "on_each_pair's_order": {"agree": 2, "disagree": 0, "too_close_to_tell": 1}, "mean_difference": 0.0393, "mean_absolute_difference_as_percent_of_the_mean_size": 8.9, "mean_absolute_difference_in_changes_between_members_as_percent_of_their_mean_size": 19.1}}}, {"quantity": "the electrons' optical mass over that of the undoped host's rigid bands with as many, less one, in %", "methods_and_checks": ["Plane-wave PAW calculations in VASP 6.6.1 (our patched build) of ordered supercells with the undoped lattice, on r²SCAN's structures (with rVV10 in a layered host), with no spin–orbit coupling. Our own script unfolds their bands onto the host's. Between two shapes of cell, for 120 donors and acceptors in r²SCAN, the dopant's effect on the Fermi level differed by a median of 0.006 eV (2% of its depth), and for one in ten by over 0.04 eV (9%). Its effect on the mass differed by under 4% of the mass for nine in ten."], "members": [{"member": "1.56% of the N sites (1.3×10²¹ cm⁻³)", "HSE06": 1.0, "r²SCAN": 3.0, "TASK": 3.0, "LAK": 4.0}, {"member": "3.12% of the N sites (2.7×10²¹ cm⁻³)", "HSE06": 1.0, "r²SCAN": 4.0, "TASK": 4.0, "LAK": 6.0}, {"member": "6.25% of the N sites (5.3×10²¹ cm⁻³)", "note": "In HSE06, r²SCAN, TASK and LAK its effect on the Fermi level is uncertain.", "HSE06": 2.0, "r²SCAN": 6.0, "TASK": 6.0, "LAK": 7.0}], "agreement": {"margin": 8.0, "all methods": {"on_each_member's_sign": {"agree": 0, "disagree": 0, "too_close_to_tell": 3}, "on_each_pair's_order": {"agree": 0, "disagree": 0, "too_close_to_tell": 3}}, "r²SCAN against HSE06": {"on_each_member's_sign": {"agree": 0, "disagree": 0, "too_close_to_tell": 3}, "on_each_pair's_order": {"agree": 0, "disagree": 0, "too_close_to_tell": 3}, "mean_difference": 3.0, "mean_absolute_difference_as_percent_of_the_mean_size": null, "mean_absolute_difference_in_changes_between_members_as_percent_of_their_mean_size": null}, "TASK against HSE06": {"on_each_member's_sign": {"agree": 0, "disagree": 0, "too_close_to_tell": 3}, "on_each_pair's_order": {"agree": 0, "disagree": 0, "too_close_to_tell": 3}, "mean_difference": 3.0, "mean_absolute_difference_as_percent_of_the_mean_size": null, "mean_absolute_difference_in_changes_between_members_as_percent_of_their_mean_size": null}, "LAK against HSE06": {"on_each_member's_sign": {"agree": 0, "disagree": 0, "too_close_to_tell": 3}, "on_each_pair's_order": {"agree": 0, "disagree": 0, "too_close_to_tell": 3}, "mean_difference": 4.33, "mean_absolute_difference_as_percent_of_the_mean_size": null, "mean_absolute_difference_in_changes_between_members_as_percent_of_their_mean_size": null}}}, {"quantity": "the lattice's mean linear strain over the dopants' density, in Å³", "methods_and_checks": ["r²SCAN in VASP 6.6.1 (our patched build): the stress of an ordered supercell, relaxed at the undoped lattice, over the host's stiffness. Against measured lattices, for 17 dopants in Si, Ge, diamond, GaAs, GaSb and two oxides, the median error in the strain over the dopants' density was 0.25 Å³, or 9%, with every sign right, which passed our check. In those oxides, Nb's in SrTiO₃ was 1% too large, and Sn's in In₂O₃ 37% too small. It has no layered host."], "members": [{"member": "1.56% of the N sites (1.3×10²¹ cm⁻³)", "r²SCAN": 3.3}, {"member": "3.12% of the N sites (2.7×10²¹ cm⁻³)", "r²SCAN": 3.3}, {"member": "6.25% of the N sites (5.3×10²¹ cm⁻³)", "note": "In HSE06, r²SCAN, TASK and LAK its effect on the Fermi level is uncertain.", "r²SCAN": 3.34}]}]}